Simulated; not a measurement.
{"formula": "Zr5Co3", "space_group": "P6_3/mcm", "property": "magnetic ground state among collinear orders", "method": {"name": "r²SCAN", "program": "dft", "known_error": "On metals of V to Ni other than oxides and halides in our tests, it told rightly whether a magnet has a net moment or is an antiferromagnet in 82 of 96, made strong magnets' net moments 14% too large on average, and gave moments to 13 of 22 that have no magnetic order. Its competing phases and elements may have used any of our builds. Put on one zero, their energies agreed within 0.13 meV per atom in nine of ten, but about one magnetic run in fifty ended in another state."}, "notes": ["The moments are spins alone, and a site's is that within a sphere whose radius is about 0.4 of its atom's shortest bond.", "A label such as Zr2 counts that element's sites, in the structure's order.", "r²SCAN puts the magnetic metals Cr, Fe and Co too low in energy beside many of their compounds, so one that has been made can seem unstable, most of all where that element is among its competing phases.", "Plain r²SCAN's moments in the antiferromagnetic metals that we tested were about right where the measured ones are large, but 1 to 2 μB too high where those are about 2 μB or less. Plain r²SCAN also gives moments, small or large, to many metals that have no magnetic order."], "caution": "Some of these results are doubtful; see the notes after them.", "values": {"magnetic_order": "antiferromagnetic", "kind_of_order_is_decided_in_this_method": true, "net_moment_μB_per_formula_unit": 0.0, "site_moments_μB": {"Zr2": [0.05, -0.05, 0.02, -0.02], "Co": [1.01, -1.01, 0.47, -0.47]}, "list_of_orders": [{"order": "spins opposed in none of the Co–Co pairs at 3.19 Å and 2/3 at 4.06 Å", "energy_meV_per_magnetic_atom": -15.0}, {"order": "the ground state's order (spins opposed in 1/3 of the Co–Co pairs at 3.19 Å and 2/3 at 4.06 Å)", "energy_meV_per_magnetic_atom": -14.5}, {"order": "spins opposed in none of the Co–Co pairs at 3.19 Å and all at 4.06 Å (0.8 μB on only 2/3 of the Co)", "energy_meV_per_magnetic_atom": -11.8}, {"order": "another order (0.7 μB on only 1/3 of the Co)", "energy_meV_per_magnetic_atom": -3.3}, {"order": "no moments", "energy_meV_per_magnetic_atom": 0}]}, "structure": {"cell": {"a": 7.649, "c": 5.66}, "sites": [["Zr", "4d", "1/3", "2/3", 0], ["Zr", "6g", 0.2427, 0, 0.25], ["Co", "6g", 0.6001, 0, 0.25]], "relaxed_in": "r²SCAN", "starting_structure": "a calculated one from the Alexandria database"}, "ground_state": {"method": "r²SCAN", "program": "dft", "energy_above_hull_meV_per_atom": 116}, "notes_on_the_results": {"notes": ["By their coarse meshes of k-points, the list's energies can be several meV off.", "Spins are parallel out to 3.22 Å, and opposed in all of the Co–Co pairs at 4.05 Å and in all at 4.17 Å. That leaves out the Co atoms with smaller moments.", "This is the lowest state found from 14 collinear starts. The list's distances and energies, per magnetic atom, are from rougher runs with fewer k-points, on the structure relaxed from parallel spins. With the two compared states relaxed and with the full k-points, this state lies 24 meV per magnetic atom below the state without moments. The order that is lowest in the list ends 2.9 meV per magnetic atom above this one. The atoms that count as magnetic here are 2/3 of the Co.", "In its magnetic order, a distortion strains the crystal by up to 2.0% and shifts atoms by up to 0.05 Å, which is averaged out in the structure that is given."]}}